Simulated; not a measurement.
{"formula": "GeTe", "space_group": "R3m", "property": "point defect", "of": {"defect": "Mn on Ge's site"}, "method": {"name": "r²SCAN+rVV10 supercell at one k-point, searched from several starting structures in PBEsol, corrected for its size, and set against HSE06's band edges, with the energies of the states that are stable or nearly so from a larger supercell of 100 atoms", "program": "VASP 6.6.1, with our DFT code for the band edges and the permittivity, and pydefect 0.10.1 for the correction", "known_error": "Twenty-nine levels of Ti to Cu, nearly all in tetrahedral semiconductors, were 0.2 eV from measured ones on average, but both in gaps of over 3.5 eV were 0.8 too high; formation energies were 0.5 eV off for Schottky and Frenkel pairs, nearly all in halides, and a like calculation of neutral oxygen vacancies was 0.8 eV off; those tests had no larger supercell. This method failed a later check on impurities in Ge, which was that check's only host with a gap under 1 eV. It missed 7 of 21 measured levels, and we allowed at most a fifth. With each missed one put at a band edge, it was off by 24% of the gap on average, and a guess of mid-gap by 23%. That leaves out 9 more, which it hadn't settled or hadn't been run for. This method failed a later check on 3d metals on a host atom's site, though it would have passed without the cases in Ge. It missed 8 of 35 measured levels, and we allowed at most a fifth. With each missed one put at a band edge, it was off by 19% of the gap on average, and a guess of mid-gap by 23%. That leaves out 10 more, which it hadn't been run for. Of the 19 in hosts other than Ge it missed 1, and was off by 10%, against that guess's 24%."}, "notes": ["Charges from +3 to −3 were calculated, in a supercell of 50 atoms whose images lie 10.8 Å apart. There, at one mean-value k-point, away from Γ, VASP relaxed 45 defect structures with PBEsol, and then, with r²SCAN+rVV10, the best at each charge that the defect held. A relaxation stops, often at its first step in the second functional, once it is predicted to gain under 4 meV more in the first or 8 meV in the second, and that gain is counted. One that runs out of steps may have up to 50 meV left. The size correction (after Kumagai and Oba) uses a static permittivity of 39 to 104 by axis.", "Where Mn has a partly filled d or f shell, its levels are less sure, since r²SCAN misplaces such a shell.", "The remaining notes are on the crystal's structure and ground state.", "A real form can lie above another if it is made at high pressure or temperature. DFT can also misrank two forms, as r²SCAN puts rutile above anatase, and hcp Co above bcc.", "Without spin–orbit coupling, a narrow gap in r²SCAN+rVV10 of a compound of Sb, Te, Hg or Tl can be too wide as well as too narrow."], "caution": "Some of these results are doubtful; see the notes after them.", "structure": {"cell": {"a": 4.172, "c": 10.81}, "sites": [["Ge", "3a", 0, 0, 0], ["Te", "3a", 0, 0, 0.4677]], "relaxed_in": "r²SCAN+rVV10", "starting_structure": "a calculated one from the Materials Project"}, "values": {"host_band_gap_eV": 0.73, "stable_charges": [0], "transition_levels": [], "formation_energy_with_fermi_level_at_valence_band_top_eV": {"0": 0.38, "-1": 1.37, "-3": 3.14}, "formation_energy_with_fermi_level_in_mid_gap_eV": 0.38, "growth_for_these_energies": {"favours_the_defect": "most", "chemical_potentials_from_elements_at_0_K_eV": {"Mn": -1.1, "Ge": 0.0}, "in_equilibrium_with": ["elemental Ge", "solid MnGe₂Te₄ from Alexandria"]}, "unpaired_electrons": {"0": 5}}, "ground_state": {"method": "r²SCAN+rVV10", "program": "our DFT code", "energy_above_hull_meV_per_atom": 24, "magnetic_order": "none"}, "notes_on_the_results": {"notes": ["Aligned by the mean electrostatic potential, HSE06's valence-band top lies 0.09 eV below r²SCAN+rVV10's, and its conduction-band bottom 0.12 eV above r²SCAN+rVV10's, whose gap is 0.52 eV with the supercell's settings. These values leave out spin–orbit coupling, which narrows the ground state's gap by 0.08 eV. Unless it is said below, a deep level stays put while those edges move, so its depth changes by that edge's shift.", "With r²SCAN+rVV10, VASP also relaxed the states that are stable or nearly so in a larger supercell, of 100 atoms whose images lie 14.0 Å apart, and corrected them likewise. That changed their energies by −0.10 eV at 0 and −0.08 eV at −1. The results include those changes, while the structures and any other state's energy are the first cell's. Counting from the valence-band top, the first cell alone gave no level in the gap.", "The defect is neutral at every Fermi level, with no level in the gap. No negative state was found to be stable in the gap (though the crossing (0/−1) lies only 0.26 eV inside the conduction band).", "At a charge of 0, with five unpaired electrons and 95% of the atoms' spin on one Mn, it has 6 Te at 2.86 to 3.09 Å, where Ge had 6 Te at 2.81 to 3.23 Å.", "With the Fermi level at the valence-band top, the formation energy is 4.24 eV at a charge of +3. By these runs that charge is never stable, and in a larger cell the defect may not keep it.", "Elemental Mn is taken as antiferromagnetic, body-centred cubic δ-Mn. That came out below α-Mn, the real form at room temperature, in the collinear magnetic orders that we calculated.", "At a charge of −1 and −3, where it isn't stable, the last carriers may be the band's own, which only so small a cell holds near the defect. Only the nearest neighbours are listed, so longer bonds may be left out.", "The functionals r²SCAN+rVV10, HSE06 and DD-RSH-CAM agree that this defect stays neutral, with no donor or acceptor level. These results aren't independent: each hybrid starts from r²SCAN+rVV10's structures and spins and tries no other charge, and r²SCAN+rVV10 takes HSE06's band edges.", "The remaining notes are on the crystal's structure and ground state.", "The crystal lies 24 meV per atom above another structure of this formula, one from Alexandria in space group R-3m, whose strongest bonds, judged by their lengths, form layers."]}, "run_times": {"this_property": ["Our DFT code, r²SCAN single point, 2 runs (2 atoms): 4 s (9×9×9 k-mesh) and 7 s (196 k-points) on 4 vCPUs (Intel Xeon).", "Our DFT code, r²SCAN single point with band energies, 4 runs (2 atoms): from 4 s (432 k-points, bands at 45 k-points) to 12 s (432 k-points, bands at 249 k-points) on 4 vCPUs, summing to 24 s.", "Our DFT code, HSE06 single point with band energies (2 atoms, 7×7×7 k-mesh, bands at 8 k-points): 24 s on 16 vCPUs (AMD EPYC).", "Our DFT code, r²SCAN DFPT Γ-point phonons, permittivity and Born charges with their ground state (2 atoms, 9×9×9 k-mesh, 18×18×18 k-mesh for the density and further k-points of its own for the field's response): 2.0 min on 4 vCPUs (AMD EPYC).", "pydefect, finite-size charge corrections, 48 runs: 1 to 2 s each on 4 vCPUs, summing to 94 s.", "Its runs, timed or not, include those on the perfect crystal, and any on an element, but not those behind its hull of competing phases."]}}